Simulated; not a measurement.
{"material": "CuZn(110) on WSi₂(001) (molybdenum disilicide structure)", "family": "metal films on silicides and a germanide", "design": {"metal": "CuZn(110)", "substrate": "WSi2(001)"}, "interface": "CuZn(110) on WSi₂(001) (molybdenum disilicide structure)", "metal_structure": "caesium chloride", "model": "A clean film on a clean face, at 0 K. It is strained to a common cell with at least six of its atoms to a layer, and never to a smaller one or a multiple of that, even where the two lattices match, so it usually meets the face at many different sites. The work of adhesion is the work to part them, or twice the metal's surface energy if that is less. The contact angle follows from it by the Young–Dupré equation.", "method": "r²SCAN+rVV10 with PAW at 450 eV, in the DFT code. The learned potential PET-MAD searched for the face's reconstruction and the film's placing, and DFT relaxed the lowest that it found, with the ceramic's lower half held and the film's outer layers rigid. There is no dipole correction. Each material's crystal and surface energy, and an insulator's band edges, were calculated once beforehand, and aren't among this design's timed runs.", "check_against_measurements": {"summary": "No measurement of wetting was found for these crystals, so the values are unchecked. On insulating oxides and halides, the same method's changes were 0.73 J/m² off, against 0.84 for predicting none.", "properties": {}}, "warnings": ["The film is perfectly ordered, and none of its elements is let gather at a face. Its contact angle is only formal."], "work_of_adhesion_J_per_m2": 2.8, "work_to_part_J_per_m2": 2.8, "work_to_part_before_sides_relax_J_per_m2": 3.07, "work_to_part_by_PET_MAD_J_per_m2": 2.03, "contact_angle_degrees": 43, "metal_surface_energy_J_per_m2": 1.61, "ceramic_surface_energy_mean_of_both_faces_J_per_m2": 2.97, "first_layer_above_highest_ceramic_atom_angstrom": 1.9, "first_layer_to_nearest_ceramic_atom": {"Cu–Si": {"least_angstrom": 2.27, "mean_angstrom": 2.35}, "Cu–W": {"least_angstrom": 3.02, "mean_angstrom": 3.37}, "Zn–Si": {"least_angstrom": 2.34, "mean_angstrom": 2.47}, "Zn–W": {"least_angstrom": 3.08, "mean_angstrom": 3.43}}, "in_the_top_angstrom_of_a_cell_of_the_bare_face": "1 Si", "area_angstrom2": 61.6, "film_principal_strains": [0.0463, -0.0135], "angle_as_laid_between_film_shortest_in_plane_bond_and_face_shortest_repeat_degrees": 7.1, "k_mesh": [4, 3, 1], "crystals": ["WSi₂ is indexed in I4/mmm, with a = 3.205 Å, c = 7.796 Å, as DFT relaxed it. It started from the Crystallography Open Database's entry 1532195, which PET-MAD relaxed first.", "CuZn is indexed in Pm-3m, with a = 2.906 Å, as DFT relaxed it. It started from the Crystallography Open Database's entry 9008814, which PET-MAD relaxed first."], "structure_relaxed_by_PET_MAD": {"cell_angstrom": [[3.205, 6.411, 0.0], [-6.411, 6.411, 0.0], [0.0, 0.0, 29.527]], "elements": ["Si", "Si", "Si", "Si", "Si", "Si", "W", "W", "W", "W", "W", "W", "Si", "Si", "Si", "Si", "Si", "Si", "Si", "Si", "Si", "Si", "Si", "Si", "W", "W", "W", "W", "W", "W", "Si", "Si", "Si", "Si", "Si", "Si", "Si", "Si", "Si", "Si", "Si", "Si", "W", "W", "W", "W", "W", "W", "Si", "Si", "Si", "Si", "Si", "Si", "Zn", "Zn", "Zn", "Zn", "Zn", "Cu", "Cu", "Cu", "Cu", "Cu", "Zn", "Zn", "Zn", "Zn", "Zn", "Cu", "Cu", "Cu", "Cu", "Cu", "Zn", "Zn", "Zn", "Zn", "Zn", "Cu", "Cu", "Cu", "Cu", "Cu", "Zn", "Zn", "Zn", "Zn", "Zn", "Cu", "Cu", "Cu", "Cu", "Cu"], "positions_angstrom": [[-1.603, 4.808, 5.5], [-1.603, 8.013, 5.5], [-1.603, 11.219, 5.5], [-4.808, 8.013, 5.5], [1.602, 4.808, 5.5], [1.602, 8.013, 5.5], [-3.206, 3.206, 6.761], [-3.206, 6.411, 6.761], [-3.206, 9.616, 6.761], [-0.0, 0.0, 6.761], [-0.0, 3.206, 6.761], [-0.0, 6.411, 6.761], [-1.603, 4.808, 8.028], [-1.603, 8.014, 8.028], [-4.808, 4.808, 8.028], [-4.808, 8.014, 8.028], [1.603, 4.808, 8.028], [-1.603, 1.603, 8.028], [-3.205, 3.206, 9.328], [-3.205, 6.411, 9.328], [-3.205, 9.616, 9.328], [0.0, 0.0, 9.328], [-0.0, 3.206, 9.328], [-0.0, 6.411, 9.328], [-1.603, 4.808, 10.631], [-1.603, 8.014, 10.631], [-4.808, 4.808, 10.631], [-4.808, 8.014, 10.631], [1.603, 4.808, 10.631], [-1.603, 1.603, 10.631], [-3.205, 3.203, 11.927], [-3.207, 6.412, 11.93], [-3.202, 9.617, 11.923], [0.002, 0.004, 11.919], [0.0, 3.205, 11.924], [0.003, 6.411, 11.926], [-1.609, 4.81, 13.241], [-1.602, 8.004, 13.243], [-1.599, 11.22, 13.245], [-4.8, 8.017, 13.244], [1.608, 4.812, 13.23], [1.598, 8.012, 13.245], [-0.003, 9.611, 14.51], [-3.216, 6.411, 14.533], [-3.203, 9.623, 14.505], [3.207, 6.42, 14.49], [-0.004, 3.212, 14.496], [0.005, 6.403, 14.507], [-1.576, 4.816, 15.787], [-1.583, 8.014, 15.787], [-1.664, 11.204, 15.803], [-4.848, 8.043, 15.807], [1.642, 4.792, 15.766], [1.627, 8.009, 15.812], [-0.521, 8.972, 17.842], [-2.568, 12.766, 17.706], [-4.365, 16.479, 17.939], [0.051, 14.04, 17.839], [-5.164, 11.456, 18.09], [-0.912, 6.4, 17.544], [-2.982, 10.194, 17.574], [-4.802, 13.991, 18.087], [-0.092, 11.498, 17.585], [-2.128, 15.288, 17.963], [-5.996, 13.034, 19.944], [-1.398, 10.588, 19.787], [-3.314, 14.383, 19.972], [1.148, 11.859, 19.836], [-3.897, 9.352, 19.902], [-1.714, 7.987, 19.901], [-3.561, 11.893, 19.889], [0.803, 9.23, 19.958], [-1.074, 13.109, 19.866], [-3.027, 16.835, 19.995], [-0.615, 8.954, 21.972], [-2.538, 12.8, 21.972], [-4.461, 16.647, 21.972], [0.026, 14.082, 21.972], [-5.102, 11.518, 21.972], [-0.935, 6.39, 21.972], [-2.858, 10.236, 21.972], [-4.782, 14.082, 21.972], [-0.294, 11.518, 21.972], [-2.217, 15.365, 21.972], [-6.064, 13.441, 24.027], [-1.576, 10.877, 24.027], [-3.5, 14.724, 24.027], [0.988, 12.159, 24.027], [-4.141, 9.595, 24.027], [-1.897, 8.313, 24.027], [-3.82, 12.159, 24.027], [0.667, 9.595, 24.027], [-1.256, 13.441, 24.027], [-3.179, 17.288, 24.027]]}, "structure_relaxed_by_DFT": {"cell_angstrom": [[3.205, 6.411, 0.0], [-6.411, 6.411, 0.0], [0.0, 0.0, 29.527]], "elements": ["Si", "Si", "Si", "Si", "Si", "Si", "W", "W", "W", "W", "W", "W", "Si", "Si", "Si", "Si", "Si", "Si", "Si", "Si", "Si", "Si", "Si", "Si", "W", "W", "W", "W", "W", "W", "Si", "Si", "Si", "Si", "Si", "Si", "Si", "Si", "Si", "Si", "Si", "Si", "W", "W", "W", "W", "W", "W", "Si", "Si", "Si", "Si", "Si", "Si", "Zn", "Zn", "Zn", "Zn", "Zn", "Cu", "Cu", "Cu", "Cu", "Cu", "Zn", "Zn", "Zn", "Zn", "Zn", "Cu", "Cu", "Cu", "Cu", "Cu", "Zn", "Zn", "Zn", "Zn", "Zn", "Cu", "Cu", "Cu", "Cu", "Cu", "Zn", "Zn", "Zn", "Zn", "Zn", "Cu", "Cu", "Cu", "Cu", "Cu"], "positions_angstrom": [[-1.603, 4.808, 5.5], [-1.603, 8.013, 5.5], [-1.603, 11.219, 5.5], [-4.808, 8.013, 5.5], [1.602, 4.808, 5.5], [1.602, 8.013, 5.5], [-3.206, 3.206, 6.761], [-3.206, 6.411, 6.761], [-3.206, 9.616, 6.761], [-0.0, 0.0, 6.761], [-0.0, 3.206, 6.761], [-0.0, 6.411, 6.761], [-1.603, 4.808, 8.028], [-1.603, 8.014, 8.028], [-4.808, 4.808, 8.028], [-4.808, 8.014, 8.028], [1.603, 4.808, 8.028], [-1.603, 1.603, 8.028], [-3.205, 3.206, 9.328], [-3.205, 6.411, 9.328], [-3.205, 9.616, 9.328], [0.0, 0.0, 9.328], [0.0, 3.206, 9.328], [0.0, 6.411, 9.328], [-1.603, 4.808, 10.631], [-1.603, 8.014, 10.631], [-4.808, 4.808, 10.631], [-4.808, 8.014, 10.631], [1.603, 4.808, 10.631], [-1.603, 1.603, 10.631], [-3.206, 3.205, 11.936], [-3.205, 6.412, 11.937], [-3.199, 9.617, 11.926], [0.002, 0.001, 11.927], [-0.0, 3.205, 11.934], [0.002, 6.409, 11.933], [-1.603, 4.809, 13.24], [-1.591, 7.998, 13.237], [-1.596, 11.221, 13.24], [-4.802, 8.016, 13.229], [1.608, 4.812, 13.225], [1.603, 8.02, 13.239], [0.008, 9.619, 14.533], [-3.215, 6.409, 14.563], [-3.189, 9.615, 14.504], [3.214, 6.42, 14.497], [-0.001, 3.208, 14.519], [0.014, 6.398, 14.523], [-1.531, 4.846, 15.769], [-1.566, 8.023, 15.752], [-1.698, 11.201, 15.791], [-4.87, 8.029, 15.763], [1.683, 4.767, 15.76], [1.638, 7.999, 15.81], [-0.53, 9.078, 17.684], [-2.695, 12.806, 17.539], [-4.4, 16.464, 17.843], [-0.005, 14.053, 17.695], [-5.233, 11.503, 18.019], [-0.918, 6.468, 17.512], [-3.078, 10.202, 17.468], [-4.89, 14.01, 18.043], [-0.075, 11.558, 17.438], [-2.196, 15.358, 17.827], [-6.054, 13.072, 19.878], [-1.476, 10.646, 19.656], [-3.354, 14.436, 19.863], [1.087, 11.909, 19.732], [-3.946, 9.38, 19.789], [-1.75, 8.047, 19.734], [-3.623, 11.959, 19.781], [0.721, 9.301, 19.85], [-1.13, 13.152, 19.743], [-3.078, 16.876, 19.905], [-0.636, 8.934, 21.851], [-2.559, 12.78, 21.851], [-4.482, 16.627, 21.851], [0.005, 14.062, 21.851], [-5.123, 11.498, 21.851], [-0.956, 6.369, 21.851], [-2.88, 10.216, 21.851], [-4.803, 14.062, 21.851], [-0.315, 11.498, 21.851], [-2.238, 15.344, 21.851], [-6.085, 13.421, 23.906], [-1.597, 10.857, 23.906], [-3.521, 14.703, 23.906], [0.967, 12.139, 23.906], [-4.162, 9.575, 23.906], [-1.918, 8.292, 23.906], [-3.841, 12.139, 23.906], [0.646, 9.575, 23.906], [-1.277, 13.421, 23.906], [-3.2, 17.268, 23.906]]}, "run_times": ["search of a film's placings with PET-MAD (94 atoms): 91 s on 16 vCPUs (AMD EPYC).", "r²SCAN+rVV10 relaxation of a slab, 5 runs (40 to 94 atoms): 29 to 297 s each on 16 vCPUs (AMD EPYC)."]}